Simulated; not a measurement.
{"case": "N in place of Ge or Si at the interface of NiSi₀.₅Ge₀.₅(10-1) on Si₀.₅Ge₀.₅(111)", "method": "The results below are calculated by density functional theory, and not measured. Each follows the name of its functional. The learned potential PET-MAD relaxed 362 starting structures. From its lowest, undistorted sites and displacements of the best, r²SCAN in our DFT code (PAW, 500 eV, Gaussian smearing of 0.1 eV) relaxed 41 to 0.02 eV/Å on a shifted 3×3 k-mesh, and gave the listed sites' values on 6×5. The slab has a dipole correction. Its two ends are held, at the distance that PET-MAD's relaxation or else the clean cell gave, unless r²SCAN's stress across it was over 0.3 GPa and so reset that. HSE06, also in our DFT code, ran on the whole cell at r²SCAN's structures. Its value is its difference from r²SCAN on 2×2, added to r²SCAN's. Taking that on 2×2 with another shift instead moves the energies and shifts that are given by up to 0.08 eV. For 3 of HSE06's sites our DFT code warned that a state with a gap or unpaired electrons might lie lower, which wasn't pursued. Band edges are the bulk crystal's in the same functional, placed in the cell by the potential at its atoms. For the lower density, only each region's lowest site, and any undistorted rival of a distorted one, were relaxed again by r²SCAN in a wider cell, with spin where they had it and values on 3×3. The meshes leave a change of under about 0.03 eV between the densities unresolved. A site has spin only where a moment is given. Nothing has spin–orbit coupling.", "check_against_measurements": "This method failed its check against measurements: r²SCAN missed 14 segregation and partition energies at silicides and germanides by 0.46 eV (root mean square), against 0.28 eV for guessing zero, though nearly all of those rest on one study each and about half weren't at equilibrium. Its shifts at the lowest site missed 22 measured changes in the effective barrier, mostly at unknown densities of dopant, by 0.26 eV, against 0.29 eV for guessing no change, and had the right sign for only 11 of the 15 that were 0.1 eV or more. No measurement tested the segregation energy from the semiconductor's interior, which site is lowest, the barriers themselves, or any value in HSE06 or at the lower density.", "numerical_checks": "In 24 cases at contacts, r²SCAN single points in VASP came within 0.08 eV of our DFT code's for one segregation energy each and any shift, and a finer k-mesh moved those by up to 0.04 eV. A longer search found no lower site for that energy but for a form of Se in Si that only a dense sheet can take. A slab thinner by a fifth moved four dopants' energies at one contact by up to 0.07 eV from the semiconductor's interior and 0.13 eV from the metal's.", "limits": "This is one ordered interface at 0 K, with one dopant atom in each cell. It has no steps, dislocations, vacancies, clusters or second phases, which can dominate a real sample, and nothing tests whether so much of the dopant would dissolve.", "interface": "Calculated figures here are r²SCAN's, unless another method is named. NiSi₀.₅Ge₀.₅ (MnP type, with a = 5.21, b = 3.38 and c = 5.72 Å before straining) is laid with its (10-1) face on Si₀.₅Ge₀.₅(111), and its [1 0 1] direction along the semiconductor's [0 −1 1]. The semiconductor has r²SCAN's own lattice, and the contact is strained to fit it, by +1.4% along that direction and +0.5% across it. That leaves it under a mean tension of 2.2 GPa, which a relaxed film lacks. That stress lowers a dopant's energy inside the contact by about 0.07 eV for each 5 Å³ that it adds, and does the opposite for one that shrinks the crystal. This orientation was picked because it fits a small cell, and needn't be the one in which a real film grows. The SiGe is an ordered stand-in for the random alloy, in which every atom has two Si and two Ge neighbours. The contact's Si and Ge are ordered too. The Si₀.₅Ge₀.₅ ends in a plane of 2 Ge and 2 Si. The next plane has 2 Si and 2 Ge, and the one over it 4 Ni and 2 Ge. At the interface, 2 Si and 1 Ge lie off the contact's own sites, and are counted with it. The bonds from the semiconductor to the contact, up to 1.2 times the sum of the covalent radii, are 2 Ge–Ge of 2.40 to 2.42 Å and 2 Si–Si of 2.38 to 2.44 Å. The slab has 30 Å of the semiconductor under 16 Å of the contact. The contact's far face is held on the strained crystal's sites, and is bare. Hydrogen closes every bond of the semiconductor's far face. The learned potential PET-MAD searched over where each crystal ends and how the two lie, with single atoms of Ni and Si added or removed, and r²SCAN relaxed 10 of its lowest structures. The lowest of those was taken. Short anneals with that potential then found no lower arrangement of the same atoms. The search may have missed a lower structure, and kept only abrupt ones, so any mixing or further reaction of the two crystals is left out. The structure wasn't compared with a measured one.", "definitions": "The segregation energy is that of the cell with N on the lowest site found at the interface, less that with it on the lowest found in one side's interior, both in place of Ge or Si. It is negative where the dopant prefers the interface, which reaches from about 4.6 Å under the boundary to 3.6 Å over it. The boundary is the height at which Si₀.₅Ge₀.₅, below, meets NiSi₀.₅Ge₀.₅. The energies in sites count from that lowest site at the interface. Every cell is neutral and has one dopant, so in an interior too the dopants form a sheet. Its carriers can pass to the other side, 1 to 2 nm away, so that reference isn't a bulk crystal's at a set Fermi level. The shift is the doped cell's barrier for electrons less the clean cell's, from the electrostatic potential at the deep atoms of each side, so that it includes any band bending in the first 1 to 2 nm. The barrier for holes changes by as much the other way. A barrier lies between the Fermi level and a band edge of bulk Si₀.₅Ge₀.₅, and is negative where the Fermi level is in that band. N was also tried in place of Ni or as an interstitial, with DFT only where the potential put that near the lowest. Sites that replace different atoms are compared at the chemical potentials that the crystals Si, Ge and Ni₂SiGe set.", "warnings": ["HSE06 had a coarse k-mesh here, on which other contacts' shifts were up to about 0.1 eV off.", "Some of these results are doubtful; see the notes after them."], "dopant_density_in_1e14_per_cm2": 1.88, "segregation_energy_eV": {"from the interior of Si₀.₅Ge₀.₅": {"r2SCAN": -1.77, "HSE06": -1.79}, "from the interior of NiSi₀.₅Ge₀.₅": {"r2SCAN": -2.69, "HSE06": -3.31}}, "electron_barrier_shift_eV": {"r2SCAN": -0.08, "HSE06": -0.07}, "lowest_site_at_the_interface": {"relaxed_in": "r2SCAN", "place": "the first atomic layer of NiSi₀.₅Ge₀.₅", "sort": "in place of Ge", "height_over_the_boundary_A": 1.1, "neighbours": "1 Si at 1.86 Å, 2 Ge at 1.94 to 2.02 Å and 1 Ni at 2.02 Å", "replaces_atom": 88, "largest_move_of_another_atom_A": 0.6}, "partition_energy_eV": {"inside NiSi₀.₅Ge₀.₅ less inside Si₀.₅Ge₀.₅": {"r2SCAN": 0.93, "HSE06": 1.51}}, "barriers_eV": {"r2SCAN": {"clean": {"for electrons": 0.35, "for holes": 0.25}, "doped": {"for electrons": 0.27, "for holes": 0.33}}, "HSE06": {"clean": {"for electrons": 0.48, "for holes": 0.44}, "doped": {"for electrons": 0.41, "for holes": 0.51}}}, "at_a_lower_density_in_r2SCAN": {"dopant_density_in_1e14_per_cm2": 0.94, "segregation_energy_eV": {"from the interior of Si₀.₅Ge₀.₅": -1.77, "from the interior of NiSi₀.₅Ge₀.₅": -2.67}, "electron_barrier_shift_eV": -0.03, "neighbours_at_the_interface": "1 Si at 1.84 Å, 2 Ge at 1.96 to 2.04 Å and 1 Ni at 2.05 Å"}, "over_all_sorts_of_site_in_r2SCAN": {"lowest_sort": {"at the interface": "as an interstitial", "inside Si₀.₅Ge₀.₅": "as an interstitial", "inside NiSi₀.₅Ge₀.₅": "in place of Ni"}, "segregation_energy_eV": {"from the interior of Si₀.₅Ge₀.₅": -1.83, "from the interior of NiSi₀.₅Ge₀.₅": -1.65}, "electron_barrier_shift_eV": 0.23}, "sites": [{"relaxed_in": "r2SCAN", "place": "the interior of Si₀.₅Ge₀.₅", "sort": "in place of Si", "height_over_the_boundary_A": -15.0, "neighbours": "2 Si at 1.81 Å and 1 Ge at 2.03 Å", "replaces_atom": 37, "moved_off_that_site_A": 0.6, "moment_muB": {"r2SCAN": 1.0}, "counts_as_the_interface": false, "energy_eV": {"r2SCAN": 1.77, "HSE06": 1.79}, "raises_the_upper_ends_levels_against_the_lowers_by_eV": {"r2SCAN": -0.13}}, {"relaxed_in": "r2SCAN", "place": "the interior of Si₀.₅Ge₀.₅", "sort": "in place of Ge", "height_over_the_boundary_A": -13.9, "neighbours": "2 Si at 1.83 Å and 1 Ge at 2.00 Å", "replaces_atom": 38, "moved_off_that_site_A": 0.5, "moment_muB": {"r2SCAN": 0.9}, "counts_as_the_interface": false, "energy_eV": {"r2SCAN": 1.89}, "raises_the_upper_ends_levels_against_the_lowers_by_eV": {"r2SCAN": -0.13}}, {"relaxed_in": "r2SCAN", "place": "the interior of Si₀.₅Ge₀.₅", "sort": "as an interstitial", "height_over_the_boundary_A": -12.8, "neighbours": "2 Si at 1.62 Å", "counts_as_the_interface": false, "energy_eV": {"r2SCAN": 1.06}, "raises_the_upper_ends_levels_against_the_lowers_by_eV": {"r2SCAN": -0.42}}, {"relaxed_in": "r2SCAN", "place": "the sixth atomic layer of Si₀.₅Ge₀.₅", "sort": "in place of Si", "height_over_the_boundary_A": -8.6, "neighbours": "2 Si at 1.81 Å and 1 Ge at 2.03 Å", "replaces_atom": 69, "moved_off_that_site_A": 0.6, "moment_muB": {"r2SCAN": 0.9}, "counts_as_the_interface": false, "energy_eV": {"r2SCAN": 1.73}, "raises_the_upper_ends_levels_against_the_lowers_by_eV": {"r2SCAN": -0.12}}, {"relaxed_in": "r2SCAN", "place": "the third atomic layer of Si₀.₅Ge₀.₅", "sort": "in place of Si", "height_over_the_boundary_A": -4.3, "neighbours": "2 Si at 1.80 to 1.81 Å and 1 Ge at 2.00 Å", "replaces_atom": 76, "moved_off_that_site_A": 0.6, "moment_muB": {"r2SCAN": 0.9}, "counts_as_the_interface": true, "energy_eV": {"r2SCAN": 1.48, "HSE06": 1.53}, "electron_barrier_shift_eV": {"r2SCAN": -0.04, "HSE06": -0.06}}, {"relaxed_in": "r2SCAN", "place": "the first atomic layer of Si₀.₅Ge₀.₅", "sort": "in place of Ge", "height_over_the_boundary_A": -1.3, "neighbours": "2 Si at 1.77 to 1.78 Å and 1 Ge at 1.96 Å", "replaces_atom": 84, "moved_off_that_site_A": 0.8, "largest_move_of_another_atom_A": 0.7, "counts_as_the_interface": true, "energy_eV": {"r2SCAN": 0.06}, "electron_barrier_shift_eV": {"r2SCAN": 0.23}}, {"relaxed_in": "r2SCAN", "place": "the interface", "sort": "as an interstitial", "height_over_the_boundary_A": 0.3, "neighbours": "2 Si at 1.71 to 1.73 Å and 1 Ge at 2.05 Å", "counts_as_the_interface": true, "energy_eV": {"r2SCAN": -0.77, "HSE06": -0.77}, "electron_barrier_shift_eV": {"r2SCAN": 0.23, "HSE06": 0.29}}, {"relaxed_in": "r2SCAN", "place": "the interface", "sort": "in place of Si", "height_over_the_boundary_A": 0.9, "neighbours": "1 Si at 1.72 Å, 1 Ge at 1.86 Å and 1 Ni at 2.01 Å", "replaces_atom": 81, "moved_off_that_site_A": 1.4, "largest_move_of_another_atom_A": 0.6, "counts_as_the_interface": true, "energy_eV": {"r2SCAN": 0.07}, "electron_barrier_shift_eV": {"r2SCAN": 0.23}}, {"relaxed_in": "r2SCAN", "place": "the first atomic layer of NiSi₀.₅Ge₀.₅", "sort": "in place of Ge", "height_over_the_boundary_A": 0.9, "neighbours": "2 Ge at 1.87 to 1.88 Å and 1 Ni at 1.92 Å", "replaces_atom": 88, "counts_as_the_interface": true, "energy_eV": {"r2SCAN": 0.01, "HSE06": 0.08}, "electron_barrier_shift_eV": {"r2SCAN": 0.19, "HSE06": 0.25}}, {"relaxed_in": "r2SCAN", "place": "the first atomic layer of NiSi₀.₅Ge₀.₅", "sort": "in place of Ge", "height_over_the_boundary_A": 1.1, "neighbours": "1 Si at 1.86 Å, 2 Ge at 1.94 to 2.02 Å and 1 Ni at 2.02 Å", "replaces_atom": 88, "largest_move_of_another_atom_A": 0.6, "counts_as_the_interface": true, "energy_eV": {"r2SCAN": 0.0, "HSE06": 0.0}, "electron_barrier_shift_eV": {"r2SCAN": -0.08, "HSE06": -0.07}}, {"relaxed_in": "r2SCAN", "place": "the interior of NiSi₀.₅Ge₀.₅", "sort": "in place of Ni", "height_over_the_boundary_A": 7.7, "neighbours": "2 Si at 1.83 Å, 1 Ni at 1.95 Å and 1 Ge at 1.98 Å", "replaces_atom": 115, "moved_off_that_site_A": 1.2, "counts_as_the_interface": false, "energy_eV": {"r2SCAN": 0.88}}, {"relaxed_in": "r2SCAN", "place": "the interior of NiSi₀.₅Ge₀.₅", "sort": "in place of Ni", "height_over_the_boundary_A": 7.9, "neighbours": "3 Si at 1.77 to 1.79 Å", "replaces_atom": 115, "moved_off_that_site_A": 1.1, "counts_as_the_interface": false, "energy_eV": {"r2SCAN": 0.96}}, {"relaxed_in": "r2SCAN", "place": "the interior of NiSi₀.₅Ge₀.₅", "sort": "in place of Si", "height_over_the_boundary_A": 8.2, "neighbours": "5 Ni at 1.88 to 2.05 Å", "replaces_atom": 112, "moved_off_that_site_A": 0.5, "counts_as_the_interface": false, "energy_eV": {"r2SCAN": 2.8}}, {"relaxed_in": "r2SCAN", "place": "the interior of NiSi₀.₅Ge₀.₅", "sort": "in place of Ge", "height_over_the_boundary_A": 9.1, "neighbours": "3 Ni at 1.86 to 1.90 Å", "replaces_atom": 117, "moved_off_that_site_A": 0.6, "counts_as_the_interface": false, "energy_eV": {"r2SCAN": 2.69, "HSE06": 3.31}}], "change_in_an_electrons_potential_energy": {"about": "In r²SCAN, with the dopant on that lowest site: the median over the other atoms in slices of 4 Å, against the deep atoms of Si₀.₅Ge₀.₅.", "height_over_the_boundary_A": [-30, -26, -22, -18, -14, -10, -6, -2, 2, 6, 10, 14, 16], "eV": [0.0, 0.0, 0.0, 0.0, 0.0, 0.01, 0.01, 0.07, 0.09, 0.1, 0.08, 0.08, 0.08]}, "structures": {"about": "Cartesian positions in Å, both relaxed in r²SCAN. The doped one has the lowest site at the interface, and began with the dopant displaced on a site that was already among the lowest. Atoms count from 1.", "cell": [[0.0, 6.7959, 0.0], [-7.8472, 0.0, 0.0], [0.0, 0.0, 61.7188]], "boundary_z": 38.8, "held_atoms": [1, 2, 3, 4, 13, 14, 15, 16, 25, 26, 27, 28, 126, 127, 128, 129, 130, 131, 132, 133, 145, 146, 147, 148, 149, 150, 151, 152], "clean": ["Si -3.906 2.321 8.062", "Ge -1.944 1.154 8.769", "Ge -1.944 5.625 8.037", "Si -3.906 4.532 8.863", "Si -3.904 4.570 11.219", "Ge -1.942 3.422 11.992", "Ge -1.942 1.106 11.210", "Si -3.903 6.789 12.037", "Si -3.902 0.033 14.403", "Ge -1.940 5.692 15.195", "Ge -1.940 3.374 14.430", "Si -3.901 2.250 15.237", "Si -7.829 2.321 8.062", "Ge -5.868 1.154 8.769", "Ge -5.868 5.625 8.037", "Si -7.829 4.532 8.863", "Si -7.827 4.570 11.219", "Ge -5.865 3.422 11.992", "Ge -5.865 1.106 11.210", "Si -7.827 6.789 12.037", "Si -7.825 0.033 14.403", "Ge -5.863 5.692 15.195", "Ge -5.864 3.374 14.430", "Si -7.825 2.250 15.237", "H -3.906 2.386 6.569", "H -1.944 5.560 6.500", "H -7.829 2.386 6.569", "H -5.867 5.560 6.500", "Si -3.900 2.293 17.605", "Ge -1.938 1.160 18.400", "Ge -1.938 5.640 17.634", "Si -3.900 4.512 18.438", "Si -3.898 4.554 20.808", "Ge -1.935 3.423 21.605", "Ge -1.936 1.108 20.837", "Si -3.897 6.775 21.639", "Si -3.896 0.022 24.008", "Ge -1.933 5.687 24.804", "Ge -1.933 3.370 24.044", "Si -3.894 2.240 24.847", "Si -3.891 2.283 27.218", "Ge -1.930 1.147 28.023", "Ge -1.931 5.635 27.240", "Si -3.897 4.510 28.033", "Si -3.898 4.558 30.398", "Ge -1.944 3.420 31.182", "Ge -1.926 1.091 30.467", "Si -3.894 6.763 31.275", "Si -3.888 0.005 33.658", "Ge -1.907 5.667 34.411", "Ge -1.955 3.369 33.606", "Si -3.898 2.238 34.457", "Si -7.823 2.293 17.605", "Ge -5.861 1.160 18.401", "Ge -5.861 5.640 17.634", "Si -7.823 4.512 18.437", "Si -7.821 4.554 20.807", "Ge -5.859 3.422 21.607", "Ge -5.859 1.108 20.838", "Si -7.821 6.775 21.637", "Si -7.820 0.023 24.006", "Ge -5.859 5.688 24.803", "Ge -5.857 3.370 24.046", "Si -7.819 2.240 24.847", "Si -7.817 2.281 27.219", "Ge -5.852 1.153 28.017", "Ge -5.859 5.638 27.238", "Si -7.817 4.505 28.041", "Si -7.816 4.548 30.409", "Ge -5.849 3.424 31.203", "Ge -5.847 1.101 30.457", "Si -7.800 6.758 31.264", "Si -7.788 0.004 33.639", "Ge -5.835 5.655 34.498", "Ge -5.850 3.370 33.639", "Si 0.010 2.257 34.374", "Si -3.887 2.290 36.835", "Ge -1.939 1.128 37.555", "Ge -1.864 5.598 36.844", "Si -3.779 4.477 37.743", "Si -3.250 4.398 40.062", "Ge -1.366 1.008 39.908", "Si -0.017 2.304 36.712", "Ge -5.905 1.178 37.484", "Ge -5.824 5.570 36.982", "Si -7.809 4.441 37.780", "Si -0.032 4.397 40.213", "Ge -6.777 1.083 39.715", "Ni -7.041 1.016 43.625", "Ni -2.861 2.677 43.672", "Ni -1.629 2.956 41.282", "Ni -5.666 0.993 41.605", "Si -1.393 1.013 42.777", "Ge -4.016 2.609 41.501", "Si -7.208 2.757 42.037", "Ge -4.613 1.006 43.746", "Ni -5.162 2.776 45.259", "Ni -1.363 1.008 45.104", "Si -4.884 1.009 46.758", "Ge -7.519 2.696 45.303", "Si -2.892 2.709 45.951", "Ni -6.908 4.399 43.721", "Ni -2.855 6.140 43.669", "Ni -1.629 5.855 41.274", "Ni -5.728 4.419 41.356", "Si -1.311 4.407 43.018", "Ge -4.003 6.200 41.497", "Si -7.222 6.054 42.050", "Ge -4.546 4.410 43.537", "Ni -5.162 6.037 45.263", "Ni -1.386 4.408 45.219", "Si -4.858 4.407 46.818", "Ge -7.516 6.117 45.295", "Si -2.891 6.105 45.949", "Ni -2.613 1.008 47.487", "Ni -6.414 2.699 47.554", "Ge -0.268 1.008 47.418", "Ni -6.165 1.009 51.337", "Ni -2.096 2.706 51.377", "Ni -0.865 2.705 49.052", "Ni -4.913 1.009 49.025", "Si -0.564 1.009 50.609", "Ge -3.216 2.701 49.153", "Si -6.453 2.704 49.809", "Ge -3.811 1.009 51.281", "Ni -1.909 1.009 55.179", "Ni -5.703 2.708 55.219", "Ni -4.457 2.708 52.899", "Ni -0.663 1.009 52.860", "Si -4.171 1.009 54.442", "Ge -6.812 2.708 52.979", "Si -2.195 2.708 53.636", "Ge -7.401 1.009 55.099", "Ni -2.597 4.407 47.527", "Ni -6.414 6.115 47.555", "Ge -0.247 4.408 47.432", "Ni -6.166 4.407 51.332", "Ni -2.096 6.108 51.377", "Ni -0.865 6.108 49.052", "Ni -4.912 4.407 49.046", "Si -0.570 4.407 50.609", "Ge -3.217 6.112 49.153", "Si -6.453 6.110 49.809", "Ge -3.807 4.407 51.290", "Ni -1.909 4.407 55.179", "Ni -5.703 6.106 55.219", "Ni -4.457 6.106 52.899", "Ni -0.663 4.407 52.860", "Si -4.171 4.407 54.442", "Ge -6.812 6.106 52.979", "Si -2.195 6.106 53.636", "Ge -7.401 4.407 55.099"], "doped": ["Si -3.906 2.321 8.437", "Ge -1.944 1.154 9.144", "Ge -1.944 5.625 8.412", "Si -3.906 4.532 9.237", "Si -3.907 4.581 11.592", "Ge -1.945 3.434 12.365", "Ge -1.945 1.117 11.584", "Si -3.907 6.801 12.410", "Si -3.907 0.054 14.776", "Ge -1.946 5.714 15.567", "Ge -1.946 3.395 14.803", "Si -3.908 2.272 15.610", "Si -7.829 2.321 8.437", "Ge -5.868 1.154 9.144", "Ge -5.868 5.625 8.412", "Si -7.829 4.532 9.237", "Si -7.830 4.581 11.592", "Ge -5.869 3.434 12.366", "Ge -5.869 1.117 11.584", "Si -7.830 6.801 12.410", "Si -7.831 0.054 14.776", "Ge -5.869 5.714 15.567", "Ge -5.869 3.395 14.804", "Si -7.831 2.272 15.610", "H -3.906 2.386 6.943", "H -1.944 5.560 6.874", "H -7.829 2.386 6.943", "H -5.867 5.560 6.874", "Si -3.908 2.324 17.978", "Ge -1.947 1.192 18.773", "Ge -1.946 5.672 18.005", "Si -3.909 4.545 18.808", "Si -3.909 4.596 21.177", "Ge -1.947 3.466 21.972", "Ge -1.948 1.149 21.211", "Si -3.910 6.816 22.012", "Si -3.911 0.072 24.382", "Ge -1.947 5.738 25.177", "Ge -1.947 3.423 24.409", "Si -3.907 2.294 25.210", "Si -3.906 2.347 27.579", "Ge -1.947 1.211 28.383", "Ge -1.947 5.694 27.614", "Si -3.912 4.571 28.407", "Si -3.915 4.628 30.773", "Ge -1.976 3.475 31.584", "Ge -1.946 1.162 30.823", "Si -3.921 6.846 31.618", "Si -3.926 0.100 33.991", "Ge -1.934 5.765 34.678", "Ge -2.003 3.421 34.024", "Si -3.962 2.281 34.914", "Si -7.832 2.323 17.978", "Ge -5.870 1.192 18.773", "Ge -5.870 5.672 18.005", "Si -7.832 4.545 18.807", "Si -7.832 4.596 21.176", "Ge -5.871 3.466 21.977", "Ge -5.871 1.150 21.211", "Si -7.833 6.817 22.009", "Si -7.834 0.073 24.378", "Ge -5.875 5.740 25.182", "Ge -5.871 3.423 24.415", "Si -7.835 2.294 25.210", "Si -7.836 2.344 27.579", "Ge -5.869 1.225 28.375", "Ge -5.878 5.698 27.622", "Si -7.838 4.559 28.423", "Si -7.841 4.604 30.797", "Ge -5.860 3.506 31.598", "Ge -5.866 1.190 30.810", "Si -7.812 6.832 31.597", "Si -7.796 0.084 33.955", "Ge -5.855 5.790 34.896", "Ge -5.860 3.480 34.047", "Si 0.010 2.322 34.712", "Si -4.009 2.330 37.343", "Ge -1.938 1.225 37.855", "Ge -1.897 5.719 37.075", "Si -3.790 4.583 37.984", "Si -2.985 4.361 40.154", "Ge -1.024 0.988 40.096", "Si -0.032 2.389 37.031", "Ge -6.111 1.299 38.225", "Ge -5.843 5.756 37.404", "Si -7.843 4.556 37.954", "Si -0.087 4.519 40.306", "N -6.895 1.378 39.999", "Ni -7.036 1.176 43.512", "Ni -2.871 2.646 43.668", "Ni -1.574 2.926 41.355", "Ni -5.657 0.755 41.475", "Si -1.381 1.029 42.800", "Ge -4.066 2.597 41.471", "Si -7.033 2.582 41.415", "Ge -4.628 0.967 43.658", "Ni -5.148 2.739 45.228", "Ni -1.344 0.988 45.113", "Si -4.852 1.001 46.764", "Ge -7.513 2.674 45.337", "Si -2.879 2.689 45.951", "Ni -6.892 4.325 43.797", "Ni -2.837 6.129 43.702", "Ni -1.566 5.894 41.388", "Ni -5.739 4.486 41.384", "Si -1.295 4.377 43.083", "Ge -3.919 6.124 41.504", "Si -7.216 6.004 42.256", "Ge -4.545 4.390 43.535", "Ni -5.106 6.035 45.280", "Ni -1.364 4.419 45.266", "Si -4.840 4.378 46.808", "Ge -7.451 6.141 45.230", "Si -2.868 6.103 45.978", "Ni -2.587 1.005 47.512", "Ni -6.391 2.684 47.557", "Ge -0.250 0.999 47.413", "Ni -6.154 1.002 51.336", "Ni -2.089 2.702 51.380", "Ni -0.852 2.696 49.058", "Ni -4.902 1.003 49.030", "Si -0.555 1.002 50.611", "Ge -3.202 2.694 49.161", "Si -6.443 2.697 49.813", "Ge -3.802 1.005 51.288", "Ni -1.909 1.009 55.179", "Ni -5.703 2.708 55.219", "Ni -4.457 2.708 52.899", "Ni -0.663 1.009 52.860", "Si -4.171 1.009 54.442", "Ge -6.812 2.708 52.979", "Si -2.195 2.708 53.637", "Ge -7.401 1.009 55.100", "Ni -2.580 4.387 47.536", "Ni -6.394 6.110 47.551", "Ge -0.222 4.401 47.443", "Ni -6.155 4.403 51.333", "Ni -2.089 6.103 51.376", "Ni -0.853 6.101 49.052", "Ni -4.902 4.393 49.041", "Si -0.559 4.401 50.608", "Ge -3.207 6.101 49.155", "Si -6.437 6.103 49.806", "Ge -3.799 4.404 51.295", "Ni -1.909 4.407 55.179", "Ni -5.703 6.106 55.219", "Ni -4.457 6.106 52.899", "Ni -0.663 4.407 52.860", "Si -4.171 4.407 54.442", "Ge -6.812 6.106 52.979", "Si -2.195 6.106 53.637", "Ge -7.401 4.407 55.100"]}, "notes_on_the_results": {"warnings": ["At the interface r²SCAN puts N 0.77 eV lower as an interstitial, so the main values aren't those of its lowest site.", "In r²SCAN a site in the first atomic layer of NiSi₀.₅Ge₀.₅ is only 0.01 eV over the interface's lowest and gives a shift of +0.19 eV, so the shift hangs on which is taken.", "In r²SCAN a site in the first atomic layer of Si₀.₅Ge₀.₅ is only 0.06 eV over the interface's lowest and gives a shift of +0.23 eV, so the shift hangs on which is taken.", "In r²SCAN a site at the interface is only 0.07 eV over the interface's lowest and gives a shift of +0.23 eV, so the shift hangs on which is taken.", "On some of the other sites r²SCAN's Fermi level reaches a band edge, which limits their shifts.", "Inside Si₀.₅Ge₀.₅, r²SCAN puts N 0.71 eV lower as an interstitial, so the main value from there isn't counted from its lowest site.", "Inside NiSi₀.₅Ge₀.₅, r²SCAN puts N 1.82 eV lower in place of Ni, so the main value from there isn't counted from its lowest site."]}, "run_times": ["r²SCAN relaxation in our DFT code, 56 runs (152 to 153 atoms): 306 to 914 s each on 16 vCPUs (AMD EPYC).", "search of the dopant's sites with the learned potential PET-MAD (152 atoms): 691 s on 16 vCPUs (Intel Xeon).", "r²SCAN single point in our DFT code, 34 runs (2 to 153 atoms): 5 to 909 s each on 16 vCPUs (AMD EPYC).", "r²SCAN relaxation in our DFT code, 9 runs (152 to 304 atoms): 370 to 1,390 s each on 32 vCPUs (AMD EPYC).", "run in our DFT code that needed a larger machine, 6 runs (152 atoms): 565 to 984 s each on 32 vCPUs (AMD EPYC).", "r²SCAN single point in our DFT code, 5 runs (152 to 304 atoms): 625 to 1,101 s each on 60 vCPUs (Intel Xeon).", "HSE06 single point in our DFT code, 12 runs (152 to 153 atoms): 168 to 535 s each on 32 vCPUs (AMD EPYC).", "HSE06 single point in our DFT code, 2 runs (2 atoms): 6 to 7 s each on 16 vCPUs (AMD EPYC).", "HSE06 single point in our DFT code, 3 runs (152 atoms): 550 to 909 s each on 60 vCPUs (Intel Xeon).", "r²SCAN single point in our DFT code, 4 runs (304 atoms): 423 to 636 s each on 32 vCPUs (AMD EPYC).", "run in our DFT code that needed a larger machine (304 atoms): 821 s on 60 vCPUs (Intel Xeon).", "r²SCAN band edges of a bulk crystal in our DFT code, 2 runs (4 atoms): 8 to 9 s each on 16 vCPUs (AMD EPYC).", "HSE06 band edges of a bulk crystal in our DFT code (4 atoms): 20 s on 16 vCPUs (AMD EPYC)."]}